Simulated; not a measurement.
{"material": "amorphous Si₀.₈Nb₀.₂O₂.₁ on Si", "family": "amorphous insulators on silicon, germanium and other cubic channels", "design": {"channel": "Si", "host": "Si", "guest": "Nb", "share": 0.2, "nitrogen": 0}, "what": "one cell of amorphous Si₀.₈Nb₀.₂O₂.₁", "formula": "Nb8O84Si32", "method": "Quenched from the melt with the learned potential PET-MAD, which also gave the vibrations, and relaxed with its cell in r²SCAN (our DFT code). The gap with vibrations is from one snapshot, so its difference from the gap at rest is noisy. A gap is at Γ. It passes over one filled level for every 20 anions, and up to as many empty ones that are spread over fewer than ten atoms. The optical permittivity is from r²SCAN in VASP.", "check_against_measurements": {"summary": "This method failed its check, against internal photoemission from one group on 12 channels and photoemission from seven groups on silicon. Between channels, a change in the insulator's conduction edge over the channel's valence edge was 0.68 eV off (root mean square), where 0.5 was allowed and predicting no change gives 0.70. A change of insulator was 0.69 eV off for electrons, against 0.64, and 0.87 for holes, against 0.92. Without silica, both were about twice as far off as predicting no change. Against internal photoemission, the conduction edges of insulators other than silica lay 0.5 eV too low on silicon, on average, and 0.5 eV too high on germanium. Barriers for holes were 0.7 eV too high on average, and Al₂O₃'s and HfO₂'s on silicon 0.9 to 2.3 eV too high. Nine of the alloy channels weren't compared, SiGe among them. The channel's gap, which the barrier for electrons subtracts, is unchecked, as are the density, the permittivity and the bonds.", "properties": {}}, "caveats": ["By our own rule, a cell is partly crystallised if its cations' strongest Bragg peak is over half a perfect crystal's. Glassy ones have 0.15 to 0.4 of it, and some lie between.", "The hybrid's gaps of these glasses can miss those of real films by about 2 eV either way. Silica's is 9.9 eV against a measured 8.9 (Afanas'ev and Stesmans, 2000)."], "quench_ps": 13.8, "partly_crystallised": false, "density_g_cm3": 2.607, "optical_permittivity_zz": 2.47, "gap_ev": {"r2scan": 4.638, "hse06": 5.592, "dielectric_dependent_pbe0": 7.887, "dielectric_dependent_pbe0_with_vibrations": 7.846}, "cations": {"Nb": {"anions_around": 5.0, "median_bond_angstrom": 1.92}, "Si": {"anions_around": 4.0, "median_bond_angstrom": 1.619}}, "largest_force_left_ev_angstrom": 0.024, "structure_from_learned_potential": {"lattice_angstrom": [[12.335, 0.0, 0.0], [0.0, 12.335, 0.0], [0.0, 0.0, 12.335]], "sites_fractional": [["O", 0.6772, 0.6848, 0.7924], ["O", 0.3697, 0.7976, 0.3688], ["O", 0.8511, 0.0093, 0.9466], ["O", 0.9135, 0.4664, 0.2507], ["Si", 0.7466, 0.3573, 0.0629], ["O", 0.5218, 0.5992, 0.4282], ["O", 0.8789, 0.0588, 0.7357], ["Si", 0.5876, 0.2166, 0.7198], ["Si", 0.7335, 0.9572, 0.4568], ["O", 0.9777, 0.4852, 0.8859], ["O", 0.0851, 0.0471, 0.2901], ["O", 0.7972, 0.4795, 0.7762], ["Si", 0.6262, 0.5233, 0.4063], ["Nb", 0.9142, 0.755, 0.5129], ["O", 0.0342, 0.2416, 0.4456], ["Si", 0.2531, 0.7223, 0.696], ["O", 0.0265, 0.0165, 0.0718], ["O", 0.3387, 0.7206, 0.1687], ["O", 0.9162, 0.4196, 0.5258], ["Si", 0.0189, 0.7957, 0.7563], ["O", 0.6842, 0.5676, 0.2948], ["O", 0.1526, 0.0924, 0.8204], ["O", 0.6108, 0.6693, 0.1236], ["Si", 0.8645, 0.9613, 0.8247], ["O", 0.5357, 0.1622, 0.8283], ["O", 0.927, 0.6809, 0.2149], ["Nb", 0.1637, 0.0337, 0.138], ["O", 0.9338, 0.2964, 0.7925], ["O", 0.9086, 0.8392, 0.07], ["O", 0.3478, 0.9707, 0.8426], ["O", 0.5801, 0.3473, 0.7362], ["Si", 0.5318, 0.4259, 0.8326], ["Si", 0.4227, 0.8969, 0.7642], ["O", 0.3174, 0.1678, 0.6436], ["O", 0.2494, 0.2017, 0.3661], ["O", 0.8095, 0.3034, 0.1638], ["Nb", 0.1042, 0.1904, 0.3144], ["Si", 0.5787, 0.1913, 0.1172], ["O", 0.6897, 0.8692, 0.173], ["O", 0.1861, 0.3974, 0.3399], ["Si", 0.7259, 0.5722, 0.8438], ["O", 0.6599, 0.8078, 0.9695], ["Si", 0.3484, 0.5091, 0.7052], ["O", 0.4509, 0.5166, 0.7859], ["O", 0.7824, 0.0392, 0.5456], ["O", 0.3879, 0.5418, 0.5839], ["Si", 0.7171, 0.9936, 0.2079], ["O", 0.1399, 0.2747, 0.6607], ["Si", 0.4172, 0.0944, 0.6003], ["O", 0.7164, 0.513, 0.5021], ["Si", 0.6588, 0.8093, 0.8383], ["O", 0.2966, 0.3388, 0.5151], ["Si", 0.2676, 0.2901, 0.6324], ["Si", 0.8935, 0.3366, 0.2559], ["O", 0.006, 0.6486, 0.0223], ["O", 0.6326, 0.0795, 0.1564], ["O", 0.5223, 0.1722, 0.6138], ["O", 0.262, 0.7149, 0.5647], ["O", 0.2884, 0.5847, 0.3714], ["Si", 0.2662, 0.0649, 0.8838], ["Si", 0.9191, 0.2935, 0.4844], ["O", 0.7288, 0.009, 0.3372], ["O", 0.8012, 0.8456, 0.4569], ["O", 0.7102, 0.1775, 0.7028], ["O", 0.5214, 0.4767, 0.1927], ["Si", 0.8457, 0.53, 0.5157], ["O", 0.0052, 0.274, 0.231], ["O", 0.1476, 0.7878, 0.7378], ["O", 0.2048, 0.5337, 0.1736], ["O", 0.9585, 0.8218, 0.6434], ["O", 0.494, 0.8488, 0.1027], ["O", 0.8147, 0.6149, 0.9331], ["O", 0.6111, 0.9336, 0.4974], ["Si", 0.9512, 0.5822, 0.2972], ["Si", 0.631, 0.5507, 0.1751], ["Si", 0.9049, 0.9713, 0.0606], ["O", 0.1075, 0.7807, 0.137], ["O", 0.4702, 0.3451, 0.9169], ["O", 0.2462, 0.6582, 0.9626], ["O", 0.477, 0.1641, 0.0386], ["O", 0.8806, 0.6048, 0.4069], ["O", 0.7093, 0.4776, 0.0993], ["O", 0.6521, 0.2696, 0.0408], ["Nb", 0.3947, 0.855, 0.2224], ["Si", 0.9834, 0.7425, 0.1138], ["O", 0.8782, 0.2185, 0.5826], ["Si", 0.8813, 0.4029, 0.8481], ["Si", 0.2866, 0.3254, 0.3867], ["O", 0.7592, 0.886, 0.7967], ["O", 0.3325, 0.1784, 0.8883], ["O", 0.3579, 0.7868, 0.7412], ["O", 0.235, 0.0243, 0.0041], ["O", 0.3125, 0.3822, 0.7136], ["O", 0.0274, 0.7696, 0.4343], ["O", 0.4648, 0.7777, 0.54], ["O", 0.5047, 0.9279, 0.3075], ["O", 0.076, 0.5772, 0.3326], ["O", 0.4003, 0.0453, 0.4791], ["O", 0.8352, 0.0212, 0.1581], ["O", 0.879, 0.6218, 0.6005], ["Si", 0.454, 0.2141, 0.9193], ["Nb", 0.3804, 0.6552, 0.4785], ["Nb", 0.0795, 0.2324, 0.7965], ["O", 0.9785, 0.685, 0.8119], ["Si", 0.9459, 0.6094, 0.912], ["O", 0.1396, 0.3099, 0.8916], ["O", 0.256, 0.5966, 0.7379], ["O", 0.6261, 0.4986, 0.8894], ["O", 0.1826, 0.1753, 0.1629], ["O", 0.8182, 0.3621, 0.9553], ["O", 0.9788, 0.8955, 0.8321], ["O", 0.5435, 0.2599, 0.2227], ["Si", 0.615, 0.7974, 0.0916], ["Nb", 0.4682, 0.9047, 0.4567], ["O", 0.2826, 0.9515, 0.2051], ["O", 0.5882, 0.3992, 0.3798], ["Nb", 0.2161, 0.669, 0.0973], ["Si", 0.1923, 0.5251, 0.305], ["Si", 0.8112, 0.1228, 0.6412], ["Si", 0.5113, 0.374, 0.2765], ["O", 0.4365, 0.9766, 0.6589], ["O", 0.3897, 0.3626, 0.3199], ["O", 0.5439, 0.8627, 0.8021], ["O", 0.8466, 0.2978, 0.3734]]}, "structure_after_r2scan": {"lattice_angstrom": [[12.562, 0.228, 0.057], [0.228, 11.831, 0.138], [0.057, 0.138, 12.803]], "sites_fractional": [["O", 0.6848, 0.6896, 0.8002], ["O", 0.3812, 0.7985, 0.3622], ["O", 0.8573, 0.0256, 0.9386], ["O", 0.8931, 0.4735, 0.2528], ["Si", 0.7469, 0.3496, 0.0668], ["O", 0.5089, 0.5955, 0.419], ["O", 0.8719, 0.0476, 0.7211], ["Si", 0.5909, 0.2206, 0.724], ["Si", 0.7443, 0.9547, 0.4454], ["O", 0.9745, 0.4707, 0.9043], ["O", 0.0867, 0.0497, 0.2837], ["O", 0.8024, 0.4741, 0.7894], ["Si", 0.6144, 0.5183, 0.3953], ["Nb", 0.9218, 0.7475, 0.5261], ["O", 0.0304, 0.2339, 0.442], ["Si", 0.2524, 0.7279, 0.6938], ["O", 0.0223, 0.0343, 0.0716], ["O", 0.3457, 0.7258, 0.1664], ["O", 0.9065, 0.4173, 0.5092], ["Si", 0.0179, 0.789, 0.7634], ["O", 0.6711, 0.5659, 0.2881], ["O", 0.1644, 0.0969, 0.8188], ["O", 0.6007, 0.67, 0.1197], ["Si", 0.861, 0.9656, 0.8246], ["O", 0.5461, 0.162, 0.8313], ["O", 0.9242, 0.6946, 0.2154], ["Nb", 0.159, 0.0464, 0.1348], ["O", 0.9415, 0.2865, 0.8011], ["O", 0.9161, 0.8465, 0.0584], ["O", 0.3458, 0.9602, 0.8582], ["O", 0.5854, 0.3559, 0.7408], ["Si", 0.5351, 0.434, 0.8341], ["Si", 0.4217, 0.8939, 0.7753], ["O", 0.3185, 0.1626, 0.6349], ["O", 0.2511, 0.1935, 0.3695], ["O", 0.8137, 0.2968, 0.1644], ["Nb", 0.1077, 0.1954, 0.3158], ["Si", 0.5719, 0.187, 0.1157], ["O", 0.6932, 0.8603, 0.1754], ["O", 0.1818, 0.3934, 0.3474], ["Si", 0.7306, 0.5712, 0.852], ["O", 0.661, 0.8143, 0.976], ["Si", 0.3564, 0.5107, 0.7019], ["O", 0.4522, 0.5256, 0.7829], ["O", 0.7569, 0.0429, 0.5394], ["O", 0.3928, 0.5462, 0.5837], ["Si", 0.7205, 0.9897, 0.2042], ["O", 0.148, 0.2875, 0.6547], ["Si", 0.4286, 0.094, 0.6092], ["O", 0.7056, 0.5087, 0.4847], ["Si", 0.6584, 0.8141, 0.8497], ["O", 0.3017, 0.3409, 0.5104], ["Si", 0.2738, 0.2929, 0.6258], ["Si", 0.8886, 0.3366, 0.2556], ["O", 0.999, 0.6398, 0.0316], ["O", 0.6278, 0.0713, 0.1559], ["O", 0.5219, 0.1822, 0.6251], ["O", 0.2635, 0.7265, 0.5667], ["O", 0.2697, 0.59, 0.3831], ["Si", 0.2713, 0.0689, 0.8883], ["Si", 0.9133, 0.2856, 0.4748], ["O", 0.7363, 0.0086, 0.3282], ["O", 0.8428, 0.8643, 0.4505], ["O", 0.711, 0.1809, 0.699], ["O", 0.5163, 0.4746, 0.1892], ["Si", 0.8302, 0.5304, 0.5015], ["O", 0.0073, 0.2858, 0.2366], ["O", 0.1435, 0.7897, 0.7359], ["O", 0.2088, 0.5349, 0.1885], ["O", 0.9485, 0.8059, 0.6585], ["O", 0.4968, 0.8644, 0.1049], ["O", 0.8159, 0.6139, 0.9379], ["O", 0.6321, 0.8941, 0.4694], ["Si", 0.9392, 0.5884, 0.296], ["Si", 0.6239, 0.5475, 0.172], ["Si", 0.9064, 0.9843, 0.0515], ["O", 0.1059, 0.7781, 0.1345], ["O", 0.4739, 0.3503, 0.915], ["O", 0.2469, 0.6454, 0.9762], ["O", 0.4797, 0.161, 0.0329], ["O", 0.8714, 0.6155, 0.4033], ["O", 0.7058, 0.4754, 0.099], ["O", 0.6505, 0.267, 0.0501], ["Nb", 0.3967, 0.864, 0.219], ["Si", 0.9839, 0.7437, 0.1118], ["O", 0.8739, 0.2103, 0.5725], ["Si", 0.883, 0.391, 0.8608], ["Si", 0.2871, 0.321, 0.3885], ["O", 0.7524, 0.8965, 0.8096], ["O", 0.3431, 0.1799, 0.8828], ["O", 0.3551, 0.7888, 0.739], ["O", 0.2313, 0.0417, 0.0059], ["O", 0.328, 0.3779, 0.7049], ["O", 0.0472, 0.7303, 0.4758], ["O", 0.4594, 0.7803, 0.5349], ["O", 0.5003, 0.9422, 0.2986], ["O", 0.0619, 0.5728, 0.3272], ["O", 0.4316, 0.0425, 0.4921], ["O", 0.8296, 0.0242, 0.1457], ["O", 0.8541, 0.615, 0.5931], ["Si", 0.4606, 0.2141, 0.9166], ["Nb", 0.3719, 0.6588, 0.4766], ["Nb", 0.0925, 0.2421, 0.7886], ["O", 0.9896, 0.6742, 0.8258], ["Si", 0.9459, 0.6022, 0.924], ["O", 0.1523, 0.325, 0.8737], ["O", 0.2574, 0.5956, 0.7324], ["O", 0.6266, 0.5028, 0.8916], ["O", 0.181, 0.1897, 0.1665], ["O", 0.8156, 0.3465, 0.9608], ["O", 0.9737, 0.8933, 0.8333], ["O", 0.5265, 0.2508, 0.2174], ["Si", 0.6142, 0.8029, 0.093], ["Nb", 0.485, 0.9004, 0.4435], ["O", 0.2785, 0.9576, 0.1991], ["O", 0.5808, 0.3895, 0.3694], ["Nb", 0.2244, 0.6691, 0.1057], ["Si", 0.1831, 0.5277, 0.3134], ["Si", 0.8031, 0.1177, 0.6321], ["Si", 0.5019, 0.3693, 0.2725], ["O", 0.4444, 0.9831, 0.6816], ["O", 0.383, 0.3648, 0.3185], ["O", 0.5388, 0.8547, 0.8167], ["O", 0.8437, 0.2873, 0.3673]]}, "run_times": ["r²SCAN and HSE06 on the channel's crystal in our DFT code (8 atoms): 26 s on 16 vCPUs (Intel Xeon).", "melt, quench and vibrations of the glass with PET-MAD, 6 runs (124 atoms): 2,899 to 3,081 s each on 4 vCPUs (AMD EPYC).", "r²SCAN relaxation of the glass in our DFT code, 6 runs (124 atoms): 140 to 520 s each on 16 vCPUs (AMD EPYC, Intel Xeon).", "levels of the glass in our DFT code, once with HSE06 and twice with dielectric-dependent PBE0, 6 runs (124 atoms): 265 to 949 s each on 16 vCPUs (AMD EPYC, Intel Xeon).", "melt and quench of the insulator on the channel with PET-MAD, 10 runs (228 atoms): 912 to 1,240 s each on 16 vCPUs (AMD EPYC).", "r²SCAN relaxation of the stack in our DFT code, 10 runs (228 atoms): 105 to 507 s each on 16 vCPUs (AMD EPYC, Intel Xeon)."]}